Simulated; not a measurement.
{"material": "amorphous Ga₉₄Hf₆ oxide", "nominal_atomic_percent": {"Ga": 37.15, "Hf": 2.37, "O": 60.47}, "how_its_cells_were_made": "The learned potential PET-MAD-S 1.6 cooled 6 melts of about 100 atoms (starting temperature 2900 to 3100 K) at 64 to 68 K/ps, with its pressure corrected to DFT's, to 45% of their starting temperature, and then to 300 K in a few ps. VASP, in r²SCAN+rVV10 without spin, then relaxed each glass's atoms and volume at 0 K. Springs kept the hot anions from pairing. So fast a quench leaves more disorder than a real glass has, and the composition may really crystallise or unmix.", "cell": "Number 2 of 6. One cell's values scatter about the glass's.", "atoms_in_the_cell": {"Ga": 36, "Hf": 3, "O": 60}, "structure": {"method": "A learned potential's quench, last relaxed in r²SCAN+rVV10 by our DFT code.", "cubic_cell_side_angstrom": 10.462, "positions_angstrom": {"Ga": [[5.17, 7.79, 1.33], [2.86, 0.72, 4.57], [4.55, 0.36, 8.77], [6.78, 3.83, 7.81], [10.14, 5.37, 10.12], [9.45, 3.99, 5.83], [1.57, 0.52, 0.03], [3.97, 5.52, 8.38], [9.63, 8.68, 10.05], [6.4, 2.26, 1.71], [2.72, 8.12, 3.66], [1.89, 5.27, 4.24], [0.54, 7.34, 1.99], [1.31, 2.93, 1.62], [5.84, 0.02, 5.99], [6.54, 7.35, 5.67], [0.81, 2.71, 8.58], [1.3, 5.61, 7.24], [9.74, 4.58, 2.74], [8.75, 6.52, 7.72], [6.94, 4.61, 3.65], [2.6, 8.57, 9.4], [8.3, 9.87, 4.85], [5.23, 10.19, 2.99], [8.23, 7.37, 2.74], [3.79, 3.12, 10.41], [7.8, 10.16, 1.59], [3.71, 2.52, 7.01], [4.66, 4.93, 5.73], [0.21, 8.79, 7.0], [8.72, 2.84, 10.33], [0.3, 0.02, 3.03], [6.12, 8.3, 8.71], [2.99, 6.03, 0.98], [0.39, 1.22, 5.99], [4.0, 2.98, 3.45]], "Hf": [[6.42, 5.31, 0.29], [8.2, 0.53, 8.45], [3.42, 8.13, 6.56]], "O": [[0.42, 4.54, 8.57], [4.7, 6.44, 6.81], [3.33, 4.87, 10.02], [9.89, 6.37, 3.17], [7.44, 2.4, 8.76], [4.29, 2.24, 8.86], [9.49, 9.41, 8.25], [3.67, 4.68, 4.21], [10.35, 6.97, 6.89], [6.06, 0.47, 1.5], [8.25, 4.85, 7.02], [4.91, 5.94, 1.57], [8.28, 4.64, 10.06], [7.58, 5.57, 2.16], [10.19, 3.87, 0.99], [4.42, 0.65, 6.9], [5.8, 5.06, 8.82], [4.34, 8.67, 8.37], [3.1, 4.36, 7.16], [5.53, 3.44, 6.5], [7.61, 0.06, 6.52], [9.5, 2.3, 6.51], [6.83, 8.55, 2.12], [3.48, 7.71, 0.34], [0.96, 9.23, 10.25], [2.4, 6.93, 5.21], [0.86, 1.1, 1.63], [6.33, 10.18, 8.86], [1.2, 8.88, 2.86], [2.5, 6.75, 8.15], [8.93, 10.35, 3.13], [7.96, 8.01, 4.59], [8.63, 3.98, 4.14], [3.23, 10.36, 9.97], [8.46, 10.12, 10.37], [5.31, 8.7, 5.79], [1.68, 1.79, 7.25], [2.88, 9.45, 5.02], [2.25, 6.49, 2.71], [3.88, 1.01, 3.06], [9.31, 6.92, 9.43], [6.2, 5.74, 4.84], [6.29, 7.35, 10.24], [6.46, 0.18, 4.27], [1.08, 1.16, 4.28], [3.41, 2.33, 5.16], [1.87, 2.41, 10.15], [8.16, 2.08, 1.42], [10.13, 9.93, 5.64], [5.63, 3.42, 0.52], [1.05, 6.28, 0.52], [9.88, 1.73, 9.33], [5.89, 3.15, 3.27], [7.24, 7.54, 7.41], [0.97, 3.95, 3.2], [1.91, 9.14, 7.59], [9.39, 8.13, 1.41], [0.7, 4.73, 5.7], [4.31, 8.61, 2.81], [3.16, 3.26, 1.76]]}}, "density": {"method": "The volume that VASP's r²SCAN+rVV10 gave after the learned potential's quench.", "known_error": "It was 4% from the measured density (root mean square) in 45 oxide glasses and dense films.", "g_per_cm3": 5.81}, "thermal_conductivity": {"method": "Calculated by the harmonic theory of Allen and Feldman, in r²SCAN+rVV10 without spin, by our plane-wave PAW DFT code. That relaxed the cell's atoms again at its volume, to 0.003 eV/Å, and found its force constants by perturbation theory, at 500 eV and Γ. They were interpolated to 4×4×4 wavevectors, with the long-ranged forces of the Born charges. A mode's diffusivity sums its couplings to the others by the heat flux, and we gave that sum's delta function a Gaussian's standard deviation of 1.1 meV, which is four spacings of the lower half of the modes. The modes have Bose–Einstein statistics, and the structure is frozen at every temperature. Anharmonicity, the long free paths of sound waves, any electrons' heat and a film's interfaces are left out.", "known_error": "It usually reads low, and it failed its check on films. For about 55 bulk oxide glasses at room temperature, it gave a median 0.8 of the measured value, and 0.65 to 1.1 for eight in ten. About a quarter of those were measured as diffusivities, which we multiplied by our own heat capacities. For 19 oxide and nitride films the median was 0.8 too, but that range was 0.5 to 1.6, and it predicted the changes between one laboratory's films no better than assuming none. In–Zn and In–Ga–Zn oxides read 0.45 to 0.75, and no oxide of Hf or Zr could be checked. Other temperatures are nearly unchecked, and the cold values can be much lower still, as Si₃N₄'s was at 100 K.", "at_300_k_w_per_m_k": 0.918, "along_x_y_and_z_at_300_k_w_per_m_k": [0.949, 0.909, 0.896], "by_temperature_w_per_m_k": {"100 K": 0.492, "150 K": 0.662, "200 K": 0.778, "250 K": 0.86, "300 K": 0.918, "400 K": 0.991, "500 K": 1.03, "600 K": 1.06}}, "dielectric_response": {"method": "Perturbation theory in r²SCAN+rVV10 by our DFT code, on a shifted 2×2×2 mesh, with the ions' part from the harmonic modes at Γ. One soft mode can dominate that part in a cell.", "known_error": "These weren't themselves checked against measurements. In 356 oxide cells both constants were a median 2% above those of a method in VASP, whose static constant erred by about 25% against measured oxides. That one was 1.6 to 1.8 times too high for five of nine films with much La or Zr, and only 0.4 to 0.6 of the four highest measured constants, those of Nb₂O₅, SrTa₂O₆, LaLuO₃ and a bismuth borate.", "electronic_dielectric_constant": 3.71, "static_dielectric_constant": 17.6, "mean_born_charges_e": {"Ga": 3.0, "Hf": 4.87, "O": -2.04}}, "run_times": ["r²SCAN+rVV10 relaxation, perturbation theory with a field and Allen–Feldman sums in our DFT code (99 atoms): 558 s on 16 vCPUs (AMD EPYC)."]}